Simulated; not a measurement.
{"formula": "GeSe", "space_group": "Cmcm", "property": "effective masses", "method": {"name": "r²SCAN+rVV10 without spin–orbit coupling or phonons, as the bare bands' conductivity masses, averaged over each edge's carriers at 300 K", "program": "The DFT code and BoltzTraP2 26.3.1", "known_error": "In our tests against HSE06 with spin–orbit coupling, r²SCAN's mean masses were 8% off for the electrons of 12 semiconductors and 13% off for the holes of nine, which were mostly too light."}, "notes": ["The layers lie in the ac plane.", "A carrier's mass is the harmonic mean over directions.", "The distance to the next band is the least at one k-point, among the states within 0.1 eV of the edge.", "Coordinates of k are in the reciprocal axes of the conventional cell."], "caution": "The crystal's structure or ground state is in some doubt; see the notes after the results.", "values": {"electron_mass_mₑ": 0.27, "electron_masses_by_direction_mₑ": {"along b": 0.1, "along a": 1.3, "along c": 1.6}, "electron_mass_within_layers_mₑ": 1.4, "electron_density_of_states_mass_mₑ": 0.9, "effective_density_of_conduction_states_at_300_K_per_cm3": 2.1e+19, "conduction_bottom_at": "near k = (0.15, 1, 0)", "distance_to_the_next_conduction_band_eV": 0.96, "hole_mass_mₑ": 0.12, "hole_masses_by_direction_mₑ": {"along c": 0.081, "along a": 0.092, "along b": 1.0}, "hole_mass_within_layers_mₑ": 0.086, "hole_density_of_states_mass_mₑ": 0.44, "effective_density_of_valence_states_at_300_K_per_cm3": 7.3e+18, "valence_top_at": "near k = (0.39, 0, 0)", "distance_to_the_next_valence_band_eV": 1.13}, "structure": {"cell": {"a": 4.004, "b": 11.3, "c": 4.017}, "sites": [["Ge", "4c", 0, 0.1398, 0.25], ["Se", "4c", 0, 0.3602, 0.25]], "relaxed_in": "r²SCAN+rVV10", "starting_structure": "a calculated one from the Open Quantum Materials Database"}, "ground_state": {"method": "r²SCAN+rVV10", "program": "dft", "energy_above_hull_meV_per_atom": 79, "magnetic_order": "none"}, "notes_on_the_results": {"notes": ["The remaining notes are on the crystal's structure and ground state.", "The crystal lies 79 meV per atom above another structure of this formula, one from Alexandria in space group R-3m.", "Another structure of this formula, a measured one (COD 1528768) in space group Pnma, lies 50 meV per atom below the crystal.", "At its size, the gap in r²SCAN+rVV10 is typically 20 to 40% too narrow, by our tests, and can be under half the real one."]}, "run_times": {"this_property": ["r²SCAN+rVV10 single point with band energies, 6 runs (4 atoms, 240 k-points): from 5 s (bands at 1 k-point) to 14 s (bands at 320 k-points) on 4 vCPUs (AMD EPYC), summing to 64 s.", "BoltzTraP2, band interpolation and Boltzmann transport (4 atoms, 3 bands, 603 irreducible k-points): 7 s on 4 vCPUs (AMD EPYC).", "Together these used 4.7 vCPU-minutes."]}}